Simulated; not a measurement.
{"molecule": "Mo(CO)(CNMe)", "what": "How carbonyl(methyl isocyanide)molybdenum ionises, takes up an electron and breaks into ions, in the gas", "formula": "C3H3MoNO", "ligands": {"CO": "carbonyl", "CNMe": "methyl isocyanide"}, "about": "Each species is calculated as one molecule in vacuum, in its lowest form found. Molecules are chosen to fill series, and some have never been made.", "series": ["The ions of M(CO)(CNMe), in the gas", "The ions of Mo(CO)L (L neutral), in the gas", "The ions of Mo(CO)ₙ(CNMe), in the gas", "Ions by the loss of CO from M(CO)(CNMe), in the gas", "Ions by the loss of CO from Mo(CO)L (L neutral), in the gas", "Ions by the loss of CO from Mo(CO)ₙ(CNMe), in the gas", "Ions by the loss of CNMe from M(CO)(CNMe), in the gas", "Ions by the loss of L from Mo(CO)L (L neutral), in the gas", "Ions by the loss of CNMe from Mo(CO)ₙ(CNMe), in the gas"], "method": {"program": "PySCF 2.15.1, with density fitting. Our own code converges most of its orbitals, by direct minimisation, moves the atoms, and does some of its sums in a faster order.", "structures": "Relaxed in ωB97X-D3(BJ) and def2-TZVP (def2-SVP on C and H past 12 atoms), with core potentials beyond Kr, and with diffuse s and p functions for an anion. Differences of its forces gave the harmonic vibrations. Hirshfeld's charges and spins rest on spherical, spin-restricted Hartree–Fock atoms in their ground configurations, with fractional fillings.", "search": "A neutral's shapes, conformers and spins were searched with the learned potential OrbMol-v2, and then with DFT. Each ion was relaxed in its likely spins, first in def2-SVP, from the neutral's structure, from forms that the potential proposed and, with up to 8 atoms, from stretched and bent ones. It's the lowest form that any start reached, even if its bonds changed. Other isomers weren't searched for, and may lie lower.", "energies": "Differences of single points on those structures, with all electrons and scalar relativity (X2C), in x2c-TZVPPall with diffuse s, p and d functions (on H, x2c-TZVPall with a diffuse s). Each electronic state is the lowest found in ωB97X-D3(BJ), and the other methods start from it. Open shells are unrestricted, and so is a singlet where that was found to lower it. The main method is ωB97M-V, whose VV10 term is added after convergence, and B2GP-PLYP is a double hybrid. Each species has the spin that is lowest in ωB97M-V, unless all three other functionals put another lower. PBE0, and r²SCAN more so, tend to spread a hole or an extra electron too widely, which makes such ions too stable. An anion counts only if it holds its electron, in ωB97M-V and at its own structure, since the energy of one that doesn't depends on the basis.", "CCSD(T)": "On BHandHLYP's determinant of the same state, in x2c-QZVPPall with diffuse s to f functions (on H, x2c-TZVPPall with diffuse s and p). The empty orbitals are cut to the natural ones with fillings over about 10⁻⁴, and MP2 adds the rest. The valence is correlated, with the outer core of groups 1 to 12 and the filled d shell of groups 13 and 14. It isn't extrapolated to a complete basis.", "shared_terms": "Every method's value includes the same spin–orbit shift, from two-component X2C with Boettger's screening, in a split-valence basis, with 30% exact and 70% non-collinear Slater exchange, whose spin part is scaled where a transition metal's spin would otherwise change. In tests that scaling itself lowered a state by up to 0.14 eV (2% of an ionisation energy), and which states had it isn't recorded. The shift can also miss much of a degenerate level's lowering, which matters most in small radicals of heavy metals. Adiabatic values and thresholds are for 0 K, with the same unscaled zero-point energies. Vertical ones have none. An affinity is positive where the anion lies below the neutral.", "neutrals_whose_search_was_refined_in_PBE0-D3(BJ)_in_dft": ["CO", "CNMe"]}, "checks_against_measurements": ["On 24 measured vertical ionisation energies of transition metals' compounds (d⁰ and d¹⁰ halides and oxides, metallocenes and two carbonyls), ωB97M-V is off by a mean of 0.22 eV (2.3%), which passes the limit of 5% that was set beforehand, as do its trends. Its mean signed error is -0.7%, and its largest is 0.64 eV. Its differences between related molecules are 32% off, and 27 of the 30 that are clearly not zero have the right sign. The other methods' mean errors are PBE0-D3(BJ) 3.5% on 24, r²SCAN-D4 4.2% on 24, B2GP-PLYP-D3(BJ) 4.2% on 24, CCSD(T) 1.6% on 16.", "On 23 measured adiabatic ionisation energies of transition metals' compounds (small oxides, carbonyls, Cp compounds and three monofluorides), ωB97M-V is off by a mean of 0.22 eV (2.9%), which passes the limit of 5% that was set beforehand, as do its trends. It had no case like this one, so this counts as unchecked.", "On 36 measured adiabatic electron affinities of transition metals' compounds (mostly oxides and carbonyls, with only two halides), ωB97M-V is off by a mean of 0.20 eV (9.8%), which passes the limit of 12% that was set beforehand, as do its trends. It had no case like this one, so this counts as unchecked.", "On 14 measured vertical detachment energies (two thirds of them of metal halides' closed-shell anions), ωB97M-V is off by a mean of 0.13 eV (2.7%), but that is too few to judge. It gave no value for 1 more. Its mean signed error is -2.0%, and its largest is 0.22 eV. Its differences between related molecules are 17% off, and 5 of the 5 that are clearly not zero have the right sign. The other methods' mean errors are PBE0-D3(BJ) 11.1% on 14, r²SCAN-D4 15.0% on 14, B2GP-PLYP-D3(BJ) 5.4% on 14, CCSD(T) 1.2% on 14.", "On 16 measured thresholds of dissociative ionisation (of halomethanes, three hydrides and three carbonyls), ωB97M-V is off by a mean of 0.25 eV (2.1%), which passes the limit of 3% that was set beforehand, as do its trends. It had no case like this one, so this counts as unchecked.", "Vertical affinities and the other thresholds have no check of their own."], "check_of_the_search": "120 of these molecules, of up to 25 atoms, were drawn at random and calculated again from other starts, with twice the search. Of 63 main-group ones, 59 kept their ionisation energies and adiabatic affinity within 0.05 eV (about 0.5% of an ionisation energy), and in 1 a value changed by over 0.2 eV or only one search found the ion. Of 57 with a transition metal, 54 kept their ionisation energies and adiabatic affinity within 0.05 eV (about 0.5% of an ionisation energy), and in none a value changed by over 0.2 eV or only one search found the ion.", "check_in_a_second_code": "Psi4 1.11 repeated ωB97M-V's single points for 56 small molecules drawn at random, from its own first guess and with no search for the electronic state. Of 99 adiabatic ionisation energies and affinities, 88 agree within 0.02 eV (about 0.2% of an ionisation energy, or 1% of an affinity), and 9 differ by over 0.1 eV. In 8 of those Psi4's total energies are the higher, as they would be if it stopped in a higher state. The median difference is 0.3 meV. ", "doubts": ["Some of these results are doubtful; see the notes after them."], "ionisation": {"vertical_ionisation_energy": {"eV": {"ωB97M-V": 6.35, "PBE0-D3(BJ)": 6.53, "r²SCAN-D4": 6.62, "B2GP-PLYP-D3(BJ)": 6.65, "CCSD(T)": 6.56}, "agreement": "They agree on its sign, and span 0.30 eV (5% of ωB97M-V's).", "of_which_eV": {"spin–orbit": 0.0}}, "adiabatic_ionisation_energy": {"eV": {"ωB97M-V": 5.39, "PBE0-D3(BJ)": 5.82, "r²SCAN-D4": 6.05, "B2GP-PLYP-D3(BJ)": 5.85, "CCSD(T)": 5.63}, "agreement": "They agree on its sign, and span 0.66 eV (12% of ωB97M-V's).", "of_which_eV": {"zero-point": -0.01, "spin–orbit": 0.0}}, "the_ion's_relaxation_from_the_neutral's_structure_in_ωB97M-V_eV": -0.96, "the_orbital_that_is_emptied_in_ωB97M-V": {"percent_on": {"Mo 4d": 71, "O 2p": 14, "C 2p": 10}, "rms_radius_Å": 1.6, "without_that_electron_it_is_a": "quartet"}}, "attachment": {"vertical_electron_affinity": {"eV": {"ωB97M-V": 0.65, "PBE0-D3(BJ)": 0.71, "r²SCAN-D4": 0.77, "B2GP-PLYP-D3(BJ)": 0.75, "CCSD(T)": 0.86}, "agreement": "They agree on its sign, and span 0.21 eV (32% of ωB97M-V's).", "of_which_eV": {"spin–orbit": 0.03}}, "adiabatic_electron_affinity": {"eV": {"ωB97M-V": 0.9, "PBE0-D3(BJ)": 1.07, "r²SCAN-D4": 1.21, "B2GP-PLYP-D3(BJ)": 1.12, "CCSD(T)": 1.31}, "agreement": "They agree on its sign, and span 0.41 eV (46% of ωB97M-V's).", "of_which_eV": {"zero-point": 0.02, "spin–orbit": 0.0}}, "anion's_vertical_detachment_energy": {"eV": {"ωB97M-V": 1.31, "PBE0-D3(BJ)": 1.6, "r²SCAN-D4": 1.55, "B2GP-PLYP-D3(BJ)": 1.38, "CCSD(T)": 1.64}, "agreement": "They agree on its sign, and span 0.33 eV (25% of ωB97M-V's).", "of_which_eV": {"spin–orbit": -0.02}}, "the_ion's_relaxation_from_the_neutral's_structure_in_ωB97M-V_eV": -0.26, "the_extra_electron's_orbital_in_the_relaxed_anion_in_ωB97M-V": {"percent_on": {"Mo 5s": 56, "Mo 4d": 34, "beyond the free atoms' filled and partly filled shells": 7}, "rms_radius_Å": 2.1, "without_that_electron_it_is_a": "singlet"}}, "breaking": {"a_threshold_is": "The least energy that an electron has to bring, for two parts at rest in their lowest forms. An ion can appear later than that, since no barrier or rate of breaking is calculated, and attachment happens only at the molecule's resonances, which aren't calculated either. A negative threshold means that the step gives out energy. To break a bond into neutrals or an ion pair, an electron usually has to excite the molecule first, which can take several eV more than the energy given. Only the breaks that are listed were calculated, and another, such as one within a ligand or the loss of H2 or HX, may need less.", "breaks": [{"parts": [{"species": "Mo(CNMe)", "name": "(methyl isocyanide)molybdenum", "spins": {"Mo(CNMe)": "quintet", "Mo(CNMe)⁺": "sextet", "Mo(CNMe)⁻": "quartet"}, "in_ωB97M-V_eV": {"adiabatic ionisation energy": 5.11, "adiabatic electron affinity": 0.83}}, {"species": "CO", "name": "carbon monoxide", "spins": {"CO": "singlet", "CO⁺": "doublet"}, "in_ωB97M-V_eV": {"adiabatic ionisation energy": 14.21}, "notes": ["No form of CO⁻ was found that holds its electron and lies less than 1 eV above CO, in ωB97X-D3(BJ) and without zero-point energy."]}], "thresholds": [{"bond dissociation energy at 0 K": "Mo(CO)(CNMe) → Mo(CNMe) + CO", "eV": {"ωB97M-V": 1.36, "PBE0-D3(BJ)": 1.63, "r²SCAN-D4": 1.72, "B2GP-PLYP-D3(BJ)": 1.93, "CCSD(T)": 1.5}, "agreement": "They agree on its sign, and span 0.57 eV (42% of ωB97M-V's).", "of_which_eV": {"zero-point": -0.1, "spin–orbit": 0.0}}, {"dissociative ionisation": "e⁻ + Mo(CO)(CNMe) → Mo(CNMe)⁺ + CO + 2 e⁻", "eV": {"ωB97M-V": 6.47, "PBE0-D3(BJ)": 7.07, "r²SCAN-D4": 7.36, "B2GP-PLYP-D3(BJ)": 7.07, "CCSD(T)": 6.8}, "agreement": "They agree on its sign, and span 0.89 eV (14% of ωB97M-V's).", "of_which_eV": {"zero-point": -0.07, "spin–orbit": 0.0}, "dissociation_energy_of_Mo(CO)(CNMe)⁺_into_these_in_ωB97M-V_eV": 1.08}, {"dissociative ionisation": "e⁻ + Mo(CO)(CNMe) → Mo(CNMe) + CO⁺ + 2 e⁻", "eV": {"ωB97M-V": 15.58, "PBE0-D3(BJ)": 15.61, "r²SCAN-D4": 15.56, "B2GP-PLYP-D3(BJ)": 15.96, "CCSD(T)": 15.49}, "agreement": "They agree on its sign, and span 0.47 eV (3% of ωB97M-V's).", "of_which_eV": {"zero-point": -0.1, "spin–orbit": 0.0}, "dissociation_energy_of_Mo(CO)(CNMe)⁺_into_these_in_ωB97M-V_eV": 10.19}, {"dissociative attachment": "e⁻ + Mo(CO)(CNMe) → Mo(CNMe)⁻ + CO", "eV": {"ωB97M-V": 0.53, "PBE0-D3(BJ)": 0.99, "r²SCAN-D4": 1.09, "B2GP-PLYP-D3(BJ)": 1.22, "CCSD(T)": 0.53}, "agreement": "They agree on its sign, and span 0.69 eV (130% of ωB97M-V's).", "of_which_eV": {"zero-point": -0.12, "spin–orbit": -0.01}, "dissociation_energy_of_Mo(CO)(CNMe)⁻_into_these_in_ωB97M-V_eV": 1.43}, {"ion pair": "e⁻ + Mo(CO)(CNMe) → Mo(CNMe)⁻ + CO⁺ + e⁻", "eV": {"ωB97M-V": 14.75, "PBE0-D3(BJ)": 14.97, "r²SCAN-D4": 14.92, "B2GP-PLYP-D3(BJ)": 15.24, "CCSD(T)": 14.53}, "agreement": "They agree on its sign, and span 0.71 eV (5% of ωB97M-V's).", "of_which_eV": {"zero-point": -0.12, "spin–orbit": -0.01}}]}, {"parts": [{"species": "Mo(CO)", "name": "carbonylmolybdenum", "spins": {"Mo(CO)": "quintet", "Mo(CO)⁺": "sextet", "Mo(CO)⁻": "quartet"}, "in_ωB97M-V_eV": {"adiabatic ionisation energy": 6.13, "adiabatic electron affinity": 0.87}}, {"species": "CNMe", "name": "methyl isocyanide", "spins": {"CNMe": "singlet", "CNMe⁺": "doublet", "CNMe⁻": "doublet"}, "in_ωB97M-V_eV": {"adiabatic ionisation energy": 11.43, "adiabatic electron affinity, to CNMe⁻ (as loosely held pieces)": -0.23}, "notes": ["CNMe⁻ has 1 stretched or broken N–C bond (3.40 Å). Without the long bond, its pieces are CN (Hirshfeld charge -0.92) and CH3 (Hirshfeld charge -0.08).", "In the search's def2-SVP, the lowest form with the neutral's bonds is a doublet 0.9 eV higher, which may not be a minimum."]}], "thresholds": [{"bond dissociation energy at 0 K": "Mo(CO)(CNMe) → Mo(CO) + CNMe", "eV": {"ωB97M-V": 1.56, "PBE0-D3(BJ)": 1.86, "r²SCAN-D4": 1.97, "B2GP-PLYP-D3(BJ)": 2.13, "CCSD(T)": 1.79}, "agreement": "They agree on its sign, and span 0.57 eV (37% of ωB97M-V's).", "of_which_eV": {"zero-point": -0.07, "spin–orbit": 0.0}}, {"dissociative ionisation": "e⁻ + Mo(CO)(CNMe) → Mo(CO)⁺ + CNMe + 2 e⁻", "eV": {"ωB97M-V": 7.69, "PBE0-D3(BJ)": 8.32, "r²SCAN-D4": 8.61, "B2GP-PLYP-D3(BJ)": 8.34, "CCSD(T)": 8.08}, "agreement": "They agree on its sign, and span 0.92 eV (12% of ωB97M-V's).", "of_which_eV": {"zero-point": -0.07, "spin–orbit": 0.0}, "dissociation_energy_of_Mo(CO)(CNMe)⁺_into_these_in_ωB97M-V_eV": 2.3}, {"dissociative ionisation": "e⁻ + Mo(CO)(CNMe) → Mo(CO) + CNMe⁺ + 2 e⁻", "eV": {"ωB97M-V": 13.0, "PBE0-D3(BJ)": 13.04, "r²SCAN-D4": 13.04, "B2GP-PLYP-D3(BJ)": 13.39, "CCSD(T)": 13.05}, "agreement": "They agree on its sign, and span 0.39 eV (3% of ωB97M-V's).", "of_which_eV": {"zero-point": -0.06, "spin–orbit": 0.0}, "dissociation_energy_of_Mo(CO)(CNMe)⁺_into_these_in_ωB97M-V_eV": 7.61}, {"dissociative attachment": "e⁻ + Mo(CO)(CNMe) → Mo(CO)⁻ + CNMe", "eV": {"ωB97M-V": 0.69, "PBE0-D3(BJ)": 1.11, "r²SCAN-D4": 1.22, "B2GP-PLYP-D3(BJ)": 1.35, "CCSD(T)": 0.76}, "agreement": "They agree on its sign, and span 0.66 eV (96% of ωB97M-V's).", "of_which_eV": {"zero-point": -0.07, "spin–orbit": 0.0}, "dissociation_energy_of_Mo(CO)(CNMe)⁻_into_these_in_ωB97M-V_eV": 1.59}, {"dissociative attachment": "e⁻ + Mo(CO)(CNMe) → Mo(CO) + CNMe⁻ (as loosely held pieces)", "eV": {"ωB97M-V": 1.79, "PBE0-D3(BJ)": 2.17, "r²SCAN-D4": 2.07, "B2GP-PLYP-D3(BJ)": 2.3, "CCSD(T)": 1.95}, "agreement": "They agree on its sign, and span 0.51 eV (28% of ωB97M-V's).", "of_which_eV": {"zero-point": -0.32, "spin–orbit": 0.0}, "dissociation_energy_of_Mo(CO)(CNMe)⁻_into_these_in_ωB97M-V_eV": 2.7}, {"ion pair": "e⁻ + Mo(CO)(CNMe) → Mo(CO)⁺ + CNMe⁻ (as loosely held pieces) + e⁻", "eV": {"ωB97M-V": 7.92, "PBE0-D3(BJ)": 8.64, "r²SCAN-D4": 8.71, "B2GP-PLYP-D3(BJ)": 8.52, "CCSD(T)": 8.24}, "agreement": "They agree on its sign, and span 0.79 eV (10% of ωB97M-V's).", "of_which_eV": {"zero-point": -0.32, "spin–orbit": 0.0}}]}], "notes": ["In ωB97M-V the lowest dissociative ionisation here is e⁻ + Mo(CO)(CNMe) → Mo(CNMe)⁺ + CO + 2 e⁻, at 6.47 eV. It's the lowest in the other methods too.", "In ωB97M-V the lowest dissociative attachment here is e⁻ + Mo(CO)(CNMe) → Mo(CNMe)⁻ + CO, at 0.53 eV. It's the lowest in the other methods too."]}, "structures": [{"species": "Mo(CO)(CNMe)", "spin": "triplet", "⟨S²⟩_in_ωB97M-V": 2.02, "spins_relaxed": ["singlet", "triplet", "quintet"], "electronic_energies_of_other_low_spins_over_this_one_eV": {"quintet": {"ωB97M-V": 0.13, "PBE0-D3(BJ)": 0.18, "r²SCAN-D4": 0.24, "B2GP-PLYP-D3(BJ)": 0.53}, "singlet": {"ωB97M-V": 0.23, "PBE0-D3(BJ)": 0.24, "r²SCAN-D4": 0.18, "B2GP-PLYP-D3(BJ)": 0.14, "note": "This is a mixture of spins (⟨S²⟩ is 0.82 in ωB97M-V), so the pure singlet's gap may differ much. It's probably about twice as large."}}, "starts_relaxed": {"by the learned potential": 102, "by DFT": 5}, "in_ωB97X-D3(BJ)": {"parts": [{"part": "Mo", "count": 1, "Hirshfeld_charge_e": 0.35, "Hirshfeld_spin": 1.91}, {"part": "CO", "count": 1, "distances_Å": {"Mo–C": 1.875}, "Hirshfeld_charge_e": -0.31, "Hirshfeld_spin": -0.03}, {"part": "CNMe", "count": 1, "distances_Å": {"Mo–C": 1.944}, "Hirshfeld_charge_e": -0.05, "Hirshfeld_spin": 0.12}], "angles_degrees": {"C–Mo–C": [78]}, "zero_point_energy_eV": 1.503, "atoms_Å": "Mo 0.000 0.000 0.000; C 1.019 1.369 0.776; O 1.717 2.182 1.241; C 1.816 -0.642 -0.264; N 2.951 -0.979 -0.394; C 4.295 -0.552 -0.108; H 4.790 -1.310 0.502; H 4.296 0.403 0.419; H 4.846 -0.454 -1.045"}}, {"species": "Mo(CO)(CNMe)⁺", "spin": "sextet", "⟨S²⟩_in_ωB97M-V": 8.76, "spins_relaxed": ["doublet", "quartet", "sextet"], "electronic_energies_of_other_low_spins_over_this_one_eV": {"quartet": {"ωB97M-V": 0.33, "PBE0-D3(BJ)": 0.24, "r²SCAN-D4": 0.21, "B2GP-PLYP-D3(BJ)": 0.3}}, "starts_relaxed": {"by the learned potential": 72, "by DFT": 7}, "in_ωB97X-D3(BJ)": {"parts": [{"part": "Mo", "count": 1, "Hirshfeld_charge_e": 0.53, "Hirshfeld_spin": 4.58}, {"part": "CO", "count": 1, "distances_Å": {"Mo–C": 2.218}, "Hirshfeld_charge_e": 0.16, "Hirshfeld_spin": 0.25}, {"part": "CNMe", "count": 1, "distances_Å": {"Mo–C": 2.232}, "Hirshfeld_charge_e": 0.31, "Hirshfeld_spin": 0.17}], "angles_degrees": {"C–Mo–C": [180]}, "zero_point_energy_eV": 1.494, "atoms_Å": "Mo 0.000 0.000 0.000; C -1.805 1.163 0.553; O -2.716 1.752 0.833; C 1.820 -1.166 -0.556; N 2.758 -1.765 -0.842; C 3.928 -2.512 -1.197; H 3.872 -3.491 -0.722; H 4.805 -1.969 -0.847; H 3.955 -2.618 -2.281"}}, {"species": "Mo(CO)(CNMe)⁻", "spin": "doublet", "⟨S²⟩_in_ωB97M-V": 0.78, "spins_relaxed": ["doublet", "quartet", "sextet"], "electronic_energies_of_other_low_spins_over_this_one_eV": {"quartet": {"ωB97M-V": 0.3, "PBE0-D3(BJ)": 0.29, "r²SCAN-D4": 0.37, "B2GP-PLYP-D3(BJ)": 0.55}}, "starts_relaxed": {"by the learned potential": 72, "by DFT": 7}, "in_ωB97X-D3(BJ)": {"parts": [{"part": "Mo", "count": 1, "Hirshfeld_charge_e": -0.02, "Hirshfeld_spin": 1.1}, {"part": "CO", "count": 1, "distances_Å": {"Mo–C": 1.849}, "Hirshfeld_charge_e": -0.47, "Hirshfeld_spin": -0.05}, {"part": "CNMe", "count": 1, "distances_Å": {"Mo–C": 1.852}, "Hirshfeld_charge_e": -0.51, "Hirshfeld_spin": -0.06}], "angles_degrees": {"C–Mo–C": [86]}, "zero_point_energy_eV": 1.483, "atoms_Å": "Mo 0.000 0.000 0.000; C 0.012 1.802 -0.410; O -0.039 2.966 -0.632; C -1.506 0.365 1.014; N -2.510 0.600 1.718; C -3.830 0.574 1.110; H -3.802 0.267 0.055; H -4.292 1.568 1.164; H -4.486 -0.117 1.655"}}], "notes_on_the_results": {"doubts": ["ωB97M-V is 0.41 eV from CCSD(T) for the adiabatic electron affinity (and over 0.35 eV for 1 threshold), so the main value is unsure.", "CCSD(T) is unsure, since its triples move it by 0.86 eV for e⁻ + Mo(CO)(CNMe) → Mo(CNMe)⁺ + CO + 2 e⁻ (and over 0.6 eV for the adiabatic ionisation energy and 2 more thresholds).", "The quintet of Mo(CO)(CNMe) lies too close to its triplet to be sure of its spin.", "In the reference determinant of B2GP-PLYP-D3(BJ), Mo(CO)(CNMe)⁻ is a mixture of spins (⟨S²⟩ is 1.09, against 0.75 for a pure doublet), which makes B2GP-PLYP-D3(BJ) less sure.", "The septet of Mo(CNMe) lies too close to its quintet to be sure of its spin.", "In the reference determinant of B2GP-PLYP-D3(BJ), Mo(CNMe) is a mixture of spins (⟨S²⟩ is 6.52, against 6.00 for a pure quintet), which makes B2GP-PLYP-D3(BJ) less sure.", "In ωB97M-V, Mo(CNMe)⁻ is a mixture of spins (⟨S²⟩ is 4.30, against 3.75 for a pure quartet), and no energy is corrected for that.", "The methods disagree on the spin of Mo(CO)⁻: the doublet is lower in B2GP-PLYP-D3(BJ), by up to 0.11 eV. The relaxed Mo(CO)⁻ is taken as the quartet in every method.", "In ωB97M-V, Mo(CO)⁻ is a mixture of spins (⟨S²⟩ is 4.20, against 3.75 for a pure quartet), and no energy is corrected for that.", "In ωB97M-V, Mo(CO)(CNMe)⁻ at the neutral's structure is a mixture of spins (⟨S²⟩ is 1.49, against 0.75 for a pure doublet), and no energy is corrected for that."]}, "run_times": ["search over shapes, conformers and spins, with the learned potential OrbMol-v2, 3 runs (3 to 9 atoms): 14 to 75 s each on 4 vCPUs (AMD EPYC, Intel Xeon).", "ωB97X-D3(BJ) relaxations of a neutral species, with its vibrations, and its single points in four functionals and with spin–orbit coupling, and its ions at that structure, its Hartree–Fock orbitals and its dipole in small fields, in PySCF (9 atoms): 1,612 s on 8 vCPUs (AMD EPYC).", "CCSD(T) in a quadruple-zeta basis, in PySCF, 6 runs (9 atoms): 564 to 2,834 s each on 16 vCPUs (AMD EPYC, Intel Xeon).", "search over the ions' shapes, conformers and spins, with the learned potential OrbMol-v2, 4 runs (3 to 9 atoms): 18 to 89 s each on 4 vCPUs (AMD EPYC, Intel Xeon).", "ωB97X-D3(BJ) relaxations of a cation, with its vibrations, and its single points in four functionals and with spin–orbit coupling, in PySCF (9 atoms): 843 s on 8 vCPUs (AMD EPYC).", "ωB97X-D3(BJ) relaxations of an anion, with its vibrations, and its single points in four functionals and with spin–orbit coupling, in PySCF (9 atoms): 1,652 s on 8 vCPUs (AMD EPYC).", "ωB97X-D3(BJ) relaxations of a neutral species, with its vibrations, and its single points in four functionals and with spin–orbit coupling, and its ions at that structure, its Hartree–Fock orbitals and its dipole in small fields, in PySCF, 4 runs (2 to 7 atoms): 21 to 2,051 s each on 4 vCPUs (AMD EPYC).", "CCSD(T) in a quadruple-zeta basis, in PySCF, 9 runs (3 to 7 atoms): 122 to 825 s each on 8 vCPUs (AMD EPYC, Intel Xeon).", "ωB97X-D3(BJ) relaxations of a cation, with its vibrations, and its single points in four functionals and with spin–orbit coupling, in PySCF, 4 runs (2 to 7 atoms): 26 to 358 s each on 4 vCPUs (AMD EPYC, Intel Xeon).", "ωB97X-D3(BJ) relaxations of an anion, with its vibrations, and its single points in four functionals and with spin–orbit coupling, in PySCF, 3 runs (3 to 7 atoms): 338 to 869 s each on 4 vCPUs (AMD EPYC).", "CCSD(T) in a quadruple-zeta basis, in PySCF, 5 runs (2 to 6 atoms): 7 to 83 s each on 4 vCPUs (AMD EPYC, Intel Xeon).", "ωB97X-D3(BJ) relaxations of an anion, in PySCF (2 atoms): 14 s on 4 vCPUs (AMD EPYC)."]}